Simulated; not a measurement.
{"material": "amorphous Ta₇₄Te₂₆ oxide", "family": "optical oxide films and glasses", "design": {"base": "Ta", "second": "Te", "second_percent": 26, "third": null, "third_percent": 0, "fourth": null, "fourth_percent": 0}, "nominal_atomic_percent": {"O": 70.33, "Ta": 21.96, "Te": 7.72}, "method": "One cell of this glass, which learned potentials quenched from the melt and DFT then relaxed. One cell's values scatter about the glass's. Springs kept the hot anions from pairing. So fast a quench leaves more disorder than a real glass has, and the composition may really crystallise or unmix. VASP then calculated the cells in r²SCAN+rVV10 at one k-point, without spin. A learned potential proposes how the ions follow a strain or a field, and directions in which it slides are pinned. That can leave one cell's modulus a fifth too high. The moduli are Voigt's averages, an upper bound. Neighbours are counted within 1.32 times the cation's usual distance to its three nearest anions, and their means are over the cations. The mean bond length averages each kind of bond's median. The formation energy is from the elements' crystals and molecules, with no correction. The electrons' responses are plain r²SCAN's. The spectrum is of independent electrons on a finer mesh, with the empty bands raised by HSE06's shift. Tauc's line is fitted where α is 30,000 to 200,000 per cm, and no gap is given where it ends well below the cells' lowest transitions. The index is at 633 nm, from ε∞ in a finite field, with that spectrum's dispersion.", "check_against_measurements": {"summary": "Against measurements on dense films and bulk glasses of oxides and oxynitrides, this method's mean error, and its root-mean-square error in a change, were: density 1% low and 5% (45 cases); Young's modulus 18% low and 21% (29 cases); index 1% high and 3% (34 cases); dielectric constant κ 3% low and 37% (76 cases); Tauc gap 13% low and 23% (31 cases, and 1 with no value). Over amorphous materials of all sorts, they were 1% high and 2% for 50 bond lengths, and 1% high and 13% for 53 coordination numbers. No formation energy or thermal conductivity was compared.", "properties": {"density": {"bar": "met", "least_change_taken_as_resolved": "12%"}, "Young's modulus": {"bar": "missed, with an error in a change of 21% (23% among films), against a bar of 11% and 64% for predicting no change", "least_change_taken_as_resolved": "26%"}, "refractive index": {"bar": "missed, with an error in a change of 4.1% among films, against a bar of 3.5% and 19% for predicting no change", "least_change_taken_as_resolved": "7%"}, "dielectric constant κ": {"bar": "missed, with an error in a change of 37% (45% among films), against a bar of 15% and 90% for predicting no change", "least_change_taken_as_resolved": "57%"}, "Tauc gap": {"bar": "missed, with an error in a change of 23%, against a bar of 9% and 39% for predicting no change", "least_change_taken_as_resolved": "26%"}, "mean bond length": {"bar": "missed, with an error in a change of 2.7% among films, against a bar of 2% and 22% for predicting no change", "least_change_taken_as_resolved": "4%"}, "mean coordination number": {"bar": "missed, with an error in a change of 13% (15% among films), against a bar of 10% and 69% for predicting no change", "least_change_taken_as_resolved": "17%"}}}, "atoms_in_the_cell": {"O": 71, "Ta": 22, "Te": 8}, "density_g_per_cm3": 6.991, "youngs_modulus_gpa": 74.528, "mean_coordination": 5.2, "mean_bond_length_angstrom": 1.948, "formation_energy_ev_per_atom": -2.573, "static_dielectric_constant": 21.363, "refractive_index": 2.121, "tauc_gap_ev": 4.44, "bulk_modulus_gpa": 49.761, "shear_modulus_gpa": 29.802, "electronic_dielectric_constant": 4.297, "hse06_gap_between_levels_at_gamma_ev": 4.461, "failures": [], "structure_from_the_learned_potential": {"cubic_cell_side_angstrom": 11.423, "positions_angstrom": {"O": [[6.062, 11.221, 2.799], [1.571, 9.056, 1.683], [2.019, 5.682, 4.405], [5.684, 6.581, 11.069], [2.553, 8.448, 4.306], [4.263, 1.801, 3.006], [5.99, 1.676, 7.434], [9.483, 5.019, 1.593], [7.255, 5.044, 9.212], [8.978, 7.078, 7.611], [0.171, 6.469, 6.717], [3.2, 6.885, 6.497], [6.94, 2.112, 2.448], [9.842, 5.209, 5.418], [1.427, 8.874, 6.973], [9.971, 4.612, 8.14], [5.863, 9.098, 4.691], [7.528, 4.164, 6.729], [5.83, 3.116, 9.785], [11.056, 0.181, 7.1], [3.741, 9.665, 11.379], [6.766, 7.664, 1.783], [0.497, 5.804, 1.365], [6.208, 2.939, 4.818], [3.952, 4.902, 9.743], [0.297, 1.375, 3.367], [11.007, 2.756, 0.548], [7.17, 4.193, 0.541], [2.166, 2.739, 2.211], [0.221, 7.332, 3.422], [0.426, 10.344, 4.907], [2.847, 2.548, 10.681], [2.638, 11.196, 3.467], [8.011, 10.925, 7.851], [2.731, 0.448, 0.929], [2.918, 3.324, 4.932], [11.233, 11.226, 0.996], [4.497, 3.961, 0.846], [10.49, 0.986, 9.542], [1.181, 4.6, 10.256], [10.3, 2.584, 5.873], [9.538, 10.153, 10.299], [10.068, 5.563, 10.521], [1.482, 1.339, 5.507], [2.429, 0.114, 7.712], [8.123, 9.602, 3.328], [4.548, 0.124, 9.322], [5.268, 1.273, 0.586], [9.49, 2.762, 2.779], [9.549, 8.825, 5.529], [4.256, 0.961, 5.421], [8.365, 2.181, 8.73], [9.872, 8.072, 1.136], [1.076, 2.459, 8.567], [6.784, 9.939, 0.843], [4.993, 4.509, 6.715], [9.124, 7.038, 3.687], [0.996, 10.656, 9.915], [7.282, 4.844, 3.521], [4.757, 5.582, 4.513], [5.084, 10.363, 7.084], [7.245, 6.601, 5.586], [6.871, 0.165, 5.308], [3.626, 2.523, 8.011], [8.833, 0.664, 1.409], [7.385, 0.533, 10.625], [2.223, 4.81, 7.501], [8.204, 7.415, 10.322], [9.638, 0.025, 4.388], [4.421, 9.116, 2.393], [5.911, 9.067, 9.862]], "Ta": [[2.628, 3.706, 9.121], [2.453, 1.775, 3.847], [5.544, 4.63, 10.898], [6.771, 8.082, 11.307], [11.064, 0.962, 5.344], [6.295, 9.21, 2.851], [4.217, 0.838, 7.422], [3.388, 4.997, 5.713], [9.045, 6.938, 5.657], [11.29, 4.596, 0.095], [0.693, 0.652, 8.578], [10.505, 1.468, 1.847], [8.712, 0.308, 9.332], [6.91, 0.488, 1.06], [5.766, 1.287, 4.161], [3.578, 2.169, 0.938], [10.225, 6.693, 2.206], [6.892, 3.107, 8.191], [2.979, 10.186, 1.769], [6.366, 4.821, 5.321], [8.828, 5.974, 9.119], [7.949, 3.793, 2.202]], "Te": [[11.053, 4.349, 6.619], [1.722, 7.062, 7.643], [11.191, 9.796, 11.171], [2.055, 7.039, 3.098], [4.14, 9.738, 9.566], [9.943, 9.64, 3.826], [2.166, 9.907, 5.467], [6.758, 9.963, 6.296]]}}, "structure_relaxed_by_dft": {"cubic_cell_side_angstrom": 11.339, "positions_angstrom": {"O": [[5.965, 11.12, 2.767], [1.564, 8.983, 1.608], [2.135, 5.629, 4.415], [5.635, 6.584, 10.966], [2.57, 8.367, 4.265], [4.239, 1.776, 2.987], [5.922, 1.637, 7.317], [9.459, 4.891, 1.64], [7.092, 5.055, 9.083], [9.051, 7.109, 7.647], [0.051, 6.54, 6.381], [3.11, 6.896, 6.548], [6.831, 2.077, 2.465], [9.757, 5.06, 5.219], [1.367, 8.896, 6.864], [9.915, 4.557, 7.97], [5.841, 8.977, 4.661], [7.581, 4.105, 6.66], [5.706, 3.098, 9.706], [10.948, 0.082, 7.04], [3.776, 9.765, 11.282], [6.781, 7.575, 1.771], [0.508, 5.724, 1.297], [6.14, 2.987, 4.79], [3.843, 4.903, 9.678], [0.454, 1.497, 3.404], [11.01, 2.594, 0.711], [7.094, 4.145, 0.532], [2.227, 2.922, 2.299], [0.33, 7.208, 3.369], [0.478, 10.276, 4.79], [2.76, 2.535, 10.603], [2.653, 11.049, 3.527], [7.945, 10.863, 7.742], [2.556, 0.528, 1.061], [2.965, 3.338, 5.003], [10.977, 10.962, 1.167], [4.42, 4.001, 0.858], [10.338, 1.015, 9.473], [1.057, 4.528, 10.138], [10.161, 2.435, 5.842], [9.356, 10.1, 10.285], [9.815, 5.196, 10.465], [1.509, 1.305, 5.565], [2.395, 0.078, 7.757], [8.088, 9.587, 3.27], [4.577, 0.138, 9.225], [5.139, 1.29, 0.578], [9.367, 2.688, 2.884], [9.56, 8.867, 5.446], [4.198, 0.964, 5.356], [8.192, 2.217, 8.694], [9.778, 7.972, 1.134], [1.006, 2.425, 8.431], [6.734, 9.847, 0.838], [5.077, 4.48, 6.789], [9.197, 7.063, 3.709], [0.904, 10.608, 9.952], [7.238, 4.87, 3.466], [4.828, 5.722, 4.68], [5.049, 10.259, 7.006], [7.474, 6.551, 5.635], [6.857, 0.128, 5.256], [3.548, 2.519, 7.919], [8.68, 0.821, 1.233], [7.164, 0.483, 10.482], [2.135, 4.802, 7.427], [8.225, 7.295, 10.245], [9.762, 0.099, 3.916], [4.379, 8.996, 2.342], [5.93, 9.018, 9.764]], "Ta": [[2.513, 3.683, 9.047], [2.491, 1.851, 3.894], [5.449, 4.637, 10.786], [6.803, 8.02, 11.211], [11.059, 0.835, 5.267], [6.239, 9.109, 2.82], [4.154, 0.831, 7.358], [3.442, 5.003, 5.845], [9.326, 6.927, 5.724], [11.16, 4.418, 0.146], [0.632, 0.614, 8.536], [10.364, 1.348, 2.002], [8.561, 0.349, 9.256], [6.783, 0.486, 1.026], [5.766, 1.308, 4.144], [3.495, 2.227, 0.966], [10.205, 6.587, 2.197], [6.722, 3.131, 8.074], [2.95, 10.128, 1.728], [6.461, 4.899, 5.298], [8.754, 5.845, 9.024], [7.871, 3.739, 2.19]], "Te": [[10.901, 4.14, 6.421], [1.496, 7.123, 7.492], [11.003, 9.663, 11.116], [2.16, 6.926, 3.083], [4.169, 9.678, 9.474], [9.899, 9.486, 3.648], [2.255, 9.9, 5.318], [6.732, 9.855, 6.26]]}}, "run_times": ["melt and quench on the learned potential PET-MAD-S 1.6 (with VASP's single points, to correct its pressure), 6 runs (98 to 101 atoms): 3,628 to 9,030 s each on 4 vCPUs (AMD EPYC, Intel Xeon).", "r²SCAN+rVV10 relaxation in VASP, 6 runs (98 to 101 atoms): 357 to 1,441 s each on 16 vCPUs (AMD EPYC, Intel Xeon).", "r²SCAN response to a field in VASP, 4 runs (98 to 101 atoms): 1,184 to 3,323 s each on 16 vCPUs (AMD EPYC, Intel Xeon).", "r²SCAN response to a field in VASP (again, by damped steps, as the Born charges had missed their sum rule), 2 runs (101 atoms): 3,050 to 3,966 s each on 16 vCPUs (AMD EPYC).", "r²SCAN+rVV10 force constants in VASP, 4 runs (98 to 101 atoms): 682 to 1,077 s each on 16 vCPUs (AMD EPYC).", "r²SCAN+rVV10 elastic constants in VASP, 6 runs (98 to 101 atoms): 624 to 1,270 s each on 16 vCPUs (AMD EPYC, Intel Xeon).", "HSE06 levels in VASP, 4 runs (98 to 101 atoms): 250 to 319 s each on 16 vCPUs (AMD EPYC, Intel Xeon).", "r²SCAN optical spectrum in VASP, 4 runs (98 to 101 atoms): 467 to 889 s each on 16 vCPUs (AMD EPYC, Intel Xeon)."]}